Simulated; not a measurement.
{"formula": "V6CrCo", "space_group": "Pm-3", "property": "magnetic moments under pressure", "method": {"name": "r²SCAN, from cells of slightly less and more volume with the shape and atoms relaxed, at 0 K", "program": "dft", "known_error": "In our tests of r²SCAN on three strongly magnetic metals, the net moment's fall with pressure was within 12% of the measured one in two of them, but three times too small in YFe₂, and in 29 crystals whose d ln m/d ln V was 1 or more, another meta-GGA found no magnetic order in half, and typically differed by a factor of two in the rest."}, "notes": ["The remaining notes are on the crystal's structure and ground state.", "r²SCAN puts the magnetic metals Cr, Fe and Co too low in energy beside many of their compounds, so one that has been made can seem unstable, most of all where that element is among its competing phases.", "r²SCAN can give a metal moments that are too large, or that the real one lacks, and can choose the wrong order."], "structure": {"cell": {"a": 4.659}, "sites": [["V", "6f", 0.2519, 0, 0.5], ["Cr", "1a", 0, 0, 0], ["Co", "1b", 0.5, 0.5, 0.5]], "relaxed_in": "r²SCAN", "starting_structure": "a calculated one from the Alexandria database"}, "values": {"log_moment_slope_with_log_volume": 8.93, "hydrostatic_bulk_modulus_GPa": 197}, "ground_state": {"method": "r²SCAN", "program": "dft", "energy_above_hull_meV_per_atom": 40, "magnetic_order": "antiferromagnetic"}, "notes_on_the_results": {"notes": ["With 2% less and more volume (steps of 0.02 in ln V), and the shape and atoms relaxed, in the same magnetic order, the pressure changes by +4.11 and −3.76 GPa, which is a bulk modulus of 197 GPa.", "The integral of the spin density's size, which is 0.28 μB per atom, changes by −18.12% when squeezed and by +17.61% when stretched, so d ln m/d ln V is 8.93."]}, "run_times": {"this_property": ["r²SCAN relaxation in a fixed cell, 6 runs (16 atoms, 448 k-points, spin-polarised): from 46 s (1 step) to 1.7 min (3 steps) on 16 vCPUs (Intel Xeon), summing to 7.5 min."]}}